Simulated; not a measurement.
{"formula": "CrRuIrGa", "space_group": "F-43m", "property": "relaxed structure and formation energy", "method": {"name": "r²SCAN", "program": "dft", "known_error": "On alloys and other crystals with few anions or none in our tests, it missed measured formation enthalpies by 0.05 eV per atom and volumes by 1.5% on average. Its competing phases and elements may have used any of our builds. Put on one zero, their energies agreed within 0.13 meV per atom in nine of ten, but about one magnetic run in fifty ended in another state."}, "notes": ["A learned potential took the relaxation's first steps, and DFT finished it. No distortion of lower symmetry was looked for, except any that an order of spins or orbitals brings, so the crystal may be unstable against one.", "The values with spin–orbit coupling rest on a further run, with no atom moved and the spins started along c. All the others leave it out.", "The hull is built from a list of measured and predicted phases of these elements, in the same method. Most of those were relaxed by a learned potential and then loosely by DFT, which in a few left the potential's cell as it was.", "In our tests the cohesive energies of 22 transition metals missed by 0.4 eV per atom on average, and a compound carries its elements' errors in proportion.", "Our list of phases has no other structure of this formula, so none was compared.", "r²SCAN puts the magnetic metals Cr, Fe and Co too low in energy beside many of their compounds, so one that has been made can seem unstable, most of all where that element is among its competing phases. In our tests, the formation energies of CoSb, Co₂P, Zr₂Co, HfCo₂, FeGe, FeSi and Cr₃Si lay about 0.1 to 0.2 eV per atom above measured ones, but those of Pt's alloys with Cr or Fe (CrPt₃, FePt, FePt₃ and Fe₃Pt) lay about as far below.", "Its gap is called direct or indirect in the zone of the magnetic cell, which is 4 times as large as the crystal's primitive cell and folds its bands.", "r²SCAN can choose the wrong magnetic order, or give one to a crystal that really has none."], "caution": "Some of these results are doubtful; see the notes after them.", "values": {"formation_energy_eV_per_atom": -0.391, "energy_above_hull_meV_per_atom": 0, "cohesive_energy_eV_per_atom": 5.33, "band_gap_eV": 0.08, "gap_is_direct": false, "least_direct_gap_eV": 0.12, "density_g_per_cm3": 12.8, "volume_Å3_per_atom": 13.46, "magnetic_order": "antiferromagnetic", "kind_of_order_is_decided_in_this_method": true, "net_moment_μB_per_formula_unit": 0.0, "formation_energy_with_spin_orbit_eV_per_atom": -0.382, "band_gap_with_spin_orbit_eV": 0.0, "dimensions_of_bonding": 3, "is_polar": false, "nearest_neighbours_Å": {"Cr–Ir": 2.6, "Cr–Ru": 2.6, "Ru–Ga": 2.6}, "neighbours": {"Cr": "4 Ru at 2.60 Å, 4 Ir at 2.60 Å and 6 Ga at 3.00 Å", "Ru": "4 Cr at 2.60 Å, 4 Ga at 2.60 Å and 6 Ir at 3.00 Å", "Ir": "4 Cr at 2.60 Å, 4 Ga at 2.60 Å and 6 Ru at 3.00 Å", "Ga": "4 Ru at 2.60 Å, 4 Ir at 2.60 Å and 6 Cr at 3.00 Å"}, "lowest_mixture_of_other_formulas": [{"formula": "CrIr", "space_group": "Pmma", "share_of_atoms": 0.333, "formation_energy_eV_per_atom": -0.249, "structure_is_by_analogy": true}, {"formula": "Ru2CrGa", "space_group": "Fm-3m", "share_of_atoms": 0.333, "formation_energy_eV_per_atom": -0.207, "structure_is_from": "the Materials Project"}, {"formula": "RuIrGa2", "space_group": "Fm-3m", "share_of_atoms": 0.333, "formation_energy_eV_per_atom": -0.46, "structure_is_from": "the Materials Project"}], "energy_above_that_mixture_meV_per_atom": -86}, "structure": {"cell": {"a": 5.994}, "sites": [["Cr", "4a", 0, 0, 0], ["Ru", "4c", 0.25, 0.25, 0.25], ["Ir", "4d", 0.75, 0.75, 0.75], ["Ga", "4b", 0.5, 0.5, 0.5]], "relaxed_in": "r²SCAN", "before_relaxation": {"source": "a calculated one from the Alexandria database", "space_group": "F-43m", "cell": {"a": 6.044}, "sites": [["Cr", "4a", 0, 0, 0], ["Ru", "4c", 0.25, 0.25, 0.25], ["Ir", "4d", 0.75, 0.75, 0.75], ["Ga", "4b", 0.5, 0.5, 0.5]]}}, "notes_on_the_results": {"notes": ["The formation energy is relative to antiferromagnetic bcc Cr, hcp Ru, fcc Ir and α-Ga.", "The relaxed crystal is itself among the listed phases, one from Alexandria.", "With spin–orbit coupling any gap is at most 0.03 eV.", "Calculated moments can open a gap as narrow as this crystal's in one that is really a metal, as r²SCAN's do in TaSe₂, though a real gap may also be wider."]}, "run_times": {"relaxation_and_ground_state": ["The learned potential PET-OMat, first guess at the structure, which DFT may not use (4 atoms): 11 s on 4 vCPUs (AMD EPYC).", "r²SCAN single point, 9 runs: from 5 s (4 atoms, 9×9×9 k-mesh, light settings) to 35 s (16 atoms, 216 k-points, spin-polarised, light settings) on 4 vCPUs (AMD EPYC), summing to 2.2 min.", "r²SCAN single point, 2 runs (spin-polarised): 17 s (8 atoms, 2,048 k-points) and 44 s (16 atoms, 1,024 k-points) on 16 vCPUs (AMD EPYC).", "r²SCAN relaxation (4 atoms, 9×9×9 k-mesh, spin-polarised, 5 steps): 12 s on 4 vCPUs (AMD EPYC).", "r²SCAN relaxation, 3 runs (spin-polarised, 4 steps): from 14 s (4 atoms, 16×16×16 k-mesh) to 59 s (16 atoms, 1,024 k-points) on 16 vCPUs (AMD EPYC), summing to 96 s.", "r²SCAN single point with band energies, 2 runs (16 atoms, 1,024 k-points, spin-polarised): 41 s (bands at 11 k-points) and 77 s (bands at 113 k-points) on 16 vCPUs (AMD EPYC).", "r²SCAN single point with band energies (16 atoms, 147 k-points, bands at 11 k-points, spin-polarised): 35 s on 4 vCPUs (AMD EPYC).", "r²SCAN+SOC single point with band energies (16 atoms, 147 k-points, bands at 11 k-points): 38 s on 16 vCPUs (AMD EPYC).", "Together these used 96 vCPU-minutes."]}}